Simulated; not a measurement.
{"formula": "In2NpCl6", "space_group": "P4_2/mnm", "property": "magnetic ordering temperature, exchange couplings and magnons", "method": {"name": "r²SCAN+U (U = 1 eV on Np) fit to collinear orders' energies, with a classical Monte Carlo", "program": "The DFT code and UppASD 6.0.2", "known_error": "Our tests had too few crystals with such spins to give its error."}, "notes": ["These values belong to the calculated collinear order, which may well not be the real one, and another order would have others.", "The couplings are from the energies of collinear orders, with the relaxed crystal held. 9 runs were made, in cells of up to 36 atoms. The k-meshes have 8 to 16 points.", "The Curie–Weiss temperature is much rougher than an ordering temperature, and can have the wrong sign where couplings compete.", "With the same couplings, quantum spins S would have mean-field and Curie–Weiss temperatures (S + 1)/S times as large as these classical ones.", "With a U the couplings and magnons may still be too strong. Classical spins order too low, which can hide that in the temperature.", "The remaining notes are on the crystal's structure and ground state.", "The ground state's moments on neptunium are the spins alone, without the orbital moments that spin–orbit coupling brings. The real moments on neptunium, and their order, may be quite different, or they may vanish.", "r²SCAN+U can choose the wrong magnetic order, or give one to a crystal that really has none."], "caution": "Some of these results are doubtful; see the notes after them.", "values": {"neel_temperature_K": null}, "structure": {"cell": {"a": 6.992, "c": 13.331}, "sites": [["In", "4e", 0, 0, 0.3346], ["Np", "2a", 0, 0, 0], ["Cl", "4f", 0.264, 0.264, 0], ["Cl", "8j", 0.3186, 0.3186, 0.3556]], "relaxed_in": "r²SCAN+U (U = 1 eV on Np)", "starting_structure": "a calculated one from the Open Quantum Materials Database"}, "ground_state": {"method": "r²SCAN+U", "program": "dft", "energy_above_hull_meV_per_atom": 138, "magnetic_order": "antiferromagnetic", "kind_of_order_is_decided_in_this_method": false}, "notes_on_the_results": {"notes": ["The fit is too poor for any of the figures below to be given as a value. Such a misfit comes from couplings of more than two spins, from orbitals that are filled differently in different orders, or from longer couplings than could be fitted.", "They are fitted to E = −Σ J e·e over pairs of unit vectors, so a positive J favours parallel spins. There are 2 couplings, out to 8.3 Å, which take in those of longer bonds. Of the couplings, 1 is too small to tell from none, and taken as none. The fit misses the energies by 0.05 meV per spin, where those energies span 0.54 meV per spin. The spins are Np 3.0 μB, by the orders' net moments. Spin–orbit coupling is left out, and the functional describes the f moments of Np badly, so what follows may be far from the truth.", "The chief couplings in meV, each with the first atom's number of such neighbours and how their spins lie: Np–Np −0.13 (4 at 6.99 Å, opposed).", "All of one atom's couplings add up to: Np +0.50 meV. In such a sum each counts as positive where it favours this order. In the model, parallel spins lie 0.50 meV per spin above this order, with the structure held.", "In the model this order is stable against every small turn, so no spiral, canting or other order lies lower.", "In a classical Monte Carlo (UppASD) it orders at 0.84 K, against 1.9 K in mean field. In one direction its order has next to no stiffness, since its layers or chains are hardly coupled or since couplings cancel, and a lone layer or chain of such spins never quite orders. So the Monte Carlo's figure is only an estimate: the temperature at which the order spreads across the finite sample that was simulated, or across one of its layers. Whether and where the real crystal orders would depend on its anisotropy and on quantum fluctuations, which are left out. The Curie–Weiss temperature is −1.9 K for these classical spins.", "Magnons, by UppASD's linear spin-wave theory without anisotropy: their band is 0.34 meV wide, and long waves travel at 0.25 km/s in the fastest direction. The long waves' speed in the slowest direction couldn't be settled.", "The remaining notes are on the crystal's structure and ground state.", "The magnetic order is undecided, since the lowest states are too close to rank with confidence.", "The gap depends on the order: in r²SCAN+U and on the same k-points, another state, with a net moment of 3.0 μB per formula unit, has a gap that is 0.13 eV narrower."]}, "run_times": {"this_property": ["r²SCAN+U single point, 6 runs (36 atoms, spin-polarised): from 50 s (16 k-points) to 2.0 min (8 k-points) on 16 vCPUs, summing to 7.2 min.", "r²SCAN+U single point, 3 runs (spin-polarised): from 78 s (18 atoms, 16 k-points) to 4.5 min (36 atoms, 8 k-points) on 4 vCPUs (Intel Xeon), summing to 7.1 min.", "UppASD, classical Heisenberg Monte Carlo temperature scan with the model's ground state and spin waves (4 spins and 8 couplings per cell, supercells of some thousands of spins): 23 s on 16 vCPUs (Intel Xeon).", "Together these used 2.5 vCPU-hours."]}}